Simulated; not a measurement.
{"material": "amorphous SiO₂/largely crystalline HfO₂ with an oxide layer of 50% Ho and 50% Lu", "family": "dipole layers between amorphous silica and largely crystalline hafnia", "design": {"dopant": "Lu", "codopant": "Ho", "share": 50}, "added_cations_1e14_per_cm2": {"Ho": 3.63, "Lu": 3.63}, "method": "Learned potentials made this structure. NEP89 quenched the two films, and PET-MAD relaxed them, and then, with every mass set to 25 u, melted the middle of the stack at 5000 K, held it at 3200 K for 4.5 ps, cooled it to 1400 K in 9 ps and then to 100 K, and relaxed it. r²SCAN in our DFT code at 500 eV (PAW, Γ point, dipole correction) then relaxed it for up to 12 steps, towards 0.12 eV/Å. Atoms tagged 0 stayed where the potentials put them, and those tagged 2 moved as one body. The undoped stacks' and crystalline oxides' values were calculated beforehand in our DFT code, with the same PAW files. A threshold shift is the vacuum step of a blank, which is the same stack with a layer of HfO₂, less this stack's. The learned potential is poor for open 4f shells, so it melted Y in place of Ho, and only the DFT relaxation tells the two apart. There Ho is trivalent, with its 4f electrons held in the core, so their levels are left out of the gap.", "check_against_measurements": "This method missed its check: for six elements, differences between mean shifts were 0.32 V off, where 0.25 was allowed and predicting no change gives 0.44. That supports a large change's direction, and not its size. The other quantities are unchecked. No measured shift was compared for Ho. No measured shift was compared for Lu.", "limits": "There is no silicon channel, gate metal or fixed charge, and the layer was put at the interface by hand. The potentials have no explicit long-range electrostatics. PET-MAD's energies favour large dipoles more than r²SCAN's do, so it probably exaggerates differences between layers. The slab's free faces can set its gap. The melt's height is fixed by an assumed volume for each oxide, which the added thickness mostly repeats.", "note": "This is one small glass. Its step scatters from glass to glass by 0.6 to 1.2 V, depending on the layer, so only the mean of many is a prediction. A state's shares are as our DFT code divides it among the atoms, and another division would give other shares.", "caution": "Some of these results are doubtful; see the notes after them.", "zero_of_the_shifts": "The blank only adds HfO₂ to HfO₂, which should shift nothing, yet its vacuum step lies 0.26 ± 0.05 V from that of the stack with no layer, for an unknown cause. So the zero of these shifts is unsure by about that much, and those from the blank were mostly more negative than the measured ones. This layer's mean shift is negative from the blank and positive from the stack with no layer, so the calculation doesn't show which way it moves a threshold.", "threshold_shift_of_all_cells_V": {"mean": -0.219, "standard_error": 0.072, "cells": 128, "mean_from_the_stack_with_no_layer": 0.046}, "r2SCAN": {"vacuum_step_hafnia_less_silica_eV": -0.461, "slab_gap_eV": 3.902, "highest_filled_state_shares": {"O": 0.94, "Si": 0.0, "Hf": 0.04, "Lu": 0.0, "Ho": 0.02}, "lowest_empty_state_shares": {"O": 0.6, "Si": 0.23, "Hf": 0.07, "Lu": 0.07, "Ho": 0.03}, "threshold_shift_V": -0.424, "largest_force_left_eV_per_angstrom": 0.817, "dopants": {"Ho": {"effective_coordination_number": 4.7, "oxygen_bond_angstrom": 2.233, "share_of_its_oxygens_on_Si": 0.3, "share_of_its_oxygens_on_Hf": 0.7}, "Lu": {"effective_coordination_number": 4.64, "oxygen_bond_angstrom": 2.172, "share_of_its_oxygens_on_Si": 0.53, "share_of_its_oxygens_on_Hf": 0.47}}, "Si_O_Si_bridges": 41, "oxygens_on_one_Si": 13, "O_O_bonds": 0}, "structure_from_the_learned_potentials": {"cell_angstrom": [10.5, 10.5, 29.0], "elements": "O Si O O O O Si O O O Si O O Si O O Si Si Si O O Si O O O Si Si O Si O O O Si O O Si Si O O Si O Si O Si O O O O Si Si O O Si O O Si O O Si O O O O O O O Si O O O Si O O O Hf O O O O O Hf O O Hf O O Hf O O O Hf O O O Hf O O O Hf O Hf O O O O O O O O O O O Hf O O Hf Hf Hf O O Hf O O Hf Hf Hf Hf Hf Hf Hf O O O Hf Hf Hf O O O O O O Hf O Lu O Lu O O Lu O O Ho O Ho Ho O Lu O O O O O Ho", "tags": "01001000101100110111010010110011010010011000100000010010000101110110111111221222111211221221211221211122211212222211212222212122211111112111121211111111111111111111", "positions_angstrom": [[7.891, 5.193, 6.479], [10.241, 1.814, 13.446], [6.822, 0.282, 8.209], [1.609, 0.13, 8.159], [2.259, 1.469, 10.225], [0.536, 1.276, 6.038], [8.693, 3.921, 7.143], [8.406, 7.182, 8.18], [4.824, 0.086, 10.015], [0.491, 7.145, 8.073], [9.223, 4.687, 10.219], [7.875, 1.852, 9.991], [2.058, 3.404, 5.529], [9.74, 7.282, 9.119], [9.718, 6.252, 10.325], [6.255, 6.647, 11.951], [4.563, 2.6, 8.418], [6.971, 6.739, 13.675], [2.639, 2.241, 13.284], [7.775, 4.67, 10.951], [5.439, 8.671, 7.912], [10.107, 9.968, 10.642], [3.94, 5.146, 5.39], [1.858, 6.798, 5.8], [2.722, 5.474, 9.982], [4.308, 0.776, 6.089], [6.208, 5.056, 11.153], [9.011, 2.207, 12.405], [6.03, 9.64, 9.063], [7.02, 7.79, 6.006], [10.216, 3.02, 14.502], [6.685, 1.215, 12.414], [7.302, 1.797, 8.475], [9.774, 8.83, 9.556], [4.41, 7.724, 5.644], [0.564, 7.515, 6.476], [5.486, 8.043, 11.255], [9.622, 7.086, 5.848], [4.414, 2.258, 5.34], [3.86, 1.215, 10.693], [10.48, 3.854, 10.737], [1.221, 1.483, 8.962], [6.127, 2.892, 8.515], [3.434, 6.524, 6.126], [5.639, 4.055, 12.227], [3.928, 3.719, 7.463], [5.436, 10.142, 5.732], [4.317, 1.161, 7.681], [8.194, 6.815, 6.6], [3.628, 3.622, 5.874], [8.135, 2.38, 7.191], [2.448, 3.836, 12.924], [0.884, 2.815, 6.458], [3.536, 6.479, 7.736], [10.41, 0.907, 9.789], [1.424, 10.497, 6.537], [8.848, 4.271, 8.704], [2.868, 0.084, 5.801], [5.616, 8.594, 6.295], [1.202, 1.674, 12.733], [0.703, 9.109, 6.219], [4.273, 7.593, 10.256], [3.741, 1.456, 12.299], [6.614, 8.729, 10.246], [10.112, 3.799, 6.37], [4.174, 2.699, 9.99], [3.962, 6.237, 9.35], [1.507, 2.741, 7.974], [5.377, 5.401, 9.768], [7.715, 5.355, 13.842], [8.007, 1.27, 11.499], [7.855, 8.134, 13.656], [5.775, 3.349, 19.394], [6.372, 6.212, 20.082], [10.076, 0.682, 22.13], [8.328, 10.066, 21.843], [0.078, 3.426, 19.279], [6.576, 9.744, 23.655], [8.327, 7.342, 21.651], [8.324, 2.092, 21.644], [1.277, 8.815, 19.663], [4.927, 10.04, 18.574], [3.15, 5.093, 15.437], [4.825, 8.596, 23.232], [1.731, 10.078, 18.21], [10.149, 0.63, 19.937], [1.325, 8.598, 23.236], [1.324, 4.82, 21.846], [6.638, 0.713, 20.094], [4.825, 10.067, 21.841], [8.325, 3.343, 23.23], [8.156, 5.363, 18.428], [8.326, 4.817, 21.844], [3.052, 5.414, 19.861], [8.401, 6.978, 19.512], [3.076, 2.051, 23.6], [3.08, 7.302, 23.608], [3.166, 8.654, 20.138], [6.575, 5.931, 22.135], [2.358, 3.411, 17.95], [8.319, 10.296, 19.165], [4.408, 1.697, 17.478], [4.823, 4.819, 21.844], [6.572, 7.303, 23.603], [6.574, 2.051, 23.598], [4.917, 4.821, 17.21], [0.613, 6.873, 14.465], [4.822, 7.344, 21.648], [2.949, 7.977, 16.085], [4.823, 2.093, 21.644], [10.072, 2.05, 23.603], [1.325, 10.068, 21.843], [3.075, 0.682, 22.129], [1.322, 7.346, 21.654], [8.022, 1.755, 18.128], [1.202, 5.09, 18.815], [8.327, 8.596, 23.234], [1.016, 7.507, 16.423], [3.074, 9.744, 23.656], [1.322, 2.095, 21.646], [4.824, 3.343, 23.23], [10.077, 9.742, 23.659], [10.073, 7.3, 23.612], [9.488, 0.424, 16.106], [10.075, 5.933, 22.138], [1.16, 1.734, 18.892], [1.324, 3.346, 23.232], [6.577, 0.68, 22.128], [3.074, 5.934, 22.137], [4.398, 6.512, 16.133], [10.147, 5.966, 20.06], [2.969, 1.172, 19.981], [9.654, 8.609, 19.245], [4.868, 1.508, 19.497], [4.928, 5.129, 19.187], [5.056, 8.336, 19.667], [6.574, 4.492, 23.658], [5.656, 2.9, 15.424], [4.765, 7.141, 18.095], [0.705, 5.484, 16.827], [7.098, 8.648, 19.52], [10.074, 4.491, 23.66], [3.846, 3.287, 16.322], [3.073, 4.492, 23.66], [6.477, 1.19, 16.642], [10.037, 0.319, 14.076], [2.032, 3.827, 10.867], [0.487, 9.331, 11.814], [5.315, 10.199, 15.545], [6.44, 10.005, 13.807], [10.368, 9.037, 15.835], [5.176, 8.936, 12.507], [3.585, 10.066, 16.904], [5.729, 6.908, 14.718], [7.02, 3.222, 13.769], [1.045, 4.741, 14.753], [2.885, 2.129, 14.87], [10.087, 8.621, 13.617], [1.398, 7.24, 18.432], [7.806, 1.148, 15.031], [8.111, 9.963, 17.2], [8.674, 10.306, 11.4], [0.279, 1.449, 17.128], [8.319, 3.453, 19.41]]}, "structure_after_r2SCAN": {"cell_angstrom": [10.5, 10.5, 29.0], "elements": "O Si O O O O Si O O O Si O O Si O O Si Si Si O O Si O O O Si Si O Si O O O Si O O Si Si O O Si O Si O Si O O O O Si Si O O Si O O Si O O Si O O O O O O O Si O O O Si O O O Hf O O O O O Hf O O Hf O O Hf O O O Hf O O O Hf O O O Hf O Hf O O O O O O O O O O O Hf O O Hf Hf Hf O O Hf O O Hf Hf Hf Hf Hf Hf Hf O O O Hf Hf Hf O O O O O O Hf O Lu O Lu O O Lu O O Ho O Ho Ho O Lu O O O O O Ho", "tags": "01001000101100110111010010110011010010011000100000010010000101110110111111221222111211221221211221211122211212222211212222212122211111112111121211111111111111111111", "positions_angstrom": [[7.891, 5.193, 6.479], [10.205, 2.043, 13.314], [6.822, 0.282, 8.209], [1.609, 0.13, 8.159], [2.272, 1.436, 10.191], [0.536, 1.276, 6.038], [8.693, 3.921, 7.143], [8.406, 7.182, 8.18], [4.812, 0.039, 9.966], [0.491, 7.145, 8.073], [9.238, 4.69, 10.216], [7.944, 1.887, 9.933], [2.058, 3.404, 5.529], [9.74, 7.282, 9.119], [9.712, 6.26, 10.323], [6.23, 6.674, 11.866], [4.563, 2.6, 8.418], [6.926, 6.805, 13.571], [2.594, 2.126, 13.217], [7.779, 4.689, 10.928], [5.439, 8.671, 7.912], [10.115, 10.015, 10.6], [3.94, 5.146, 5.39], [1.858, 6.798, 5.8], [2.788, 5.401, 9.986], [4.308, 0.776, 6.089], [6.211, 5.1, 11.061], [8.927, 2.342, 12.311], [6.03, 9.64, 9.063], [7.02, 7.79, 6.006], [10.219, 3.291, 14.303], [6.605, 1.273, 12.212], [7.302, 1.797, 8.475], [9.753, 8.836, 9.56], [4.41, 7.724, 5.644], [0.564, 7.515, 6.476], [5.443, 8.05, 11.198], [9.622, 7.086, 5.848], [4.414, 2.258, 5.34], [3.86, 1.156, 10.663], [10.513, 3.891, 10.741], [1.221, 1.483, 8.962], [6.127, 2.892, 8.515], [3.434, 6.524, 6.126], [5.573, 4.107, 12.096], [3.928, 3.719, 7.463], [5.436, 10.142, 5.732], [4.317, 1.161, 7.681], [8.194, 6.815, 6.6], [3.628, 3.622, 5.874], [8.135, 2.38, 7.191], [2.615, 3.731, 12.957], [0.884, 2.815, 6.458], [3.536, 6.479, 7.736], [10.386, 0.942, 9.739], [1.424, 10.497, 6.537], [8.848, 4.271, 8.704], [2.868, 0.084, 5.801], [5.616, 8.594, 6.295], [1.133, 1.803, 12.548], [0.703, 9.109, 6.219], [4.239, 7.588, 10.21], [3.693, 1.305, 12.264], [6.619, 8.715, 10.227], [10.112, 3.799, 6.37], [4.192, 2.654, 9.996], [3.972, 6.222, 9.323], [1.507, 2.741, 7.974], [5.432, 5.445, 9.653], [7.666, 5.422, 13.744], [7.997, 1.321, 11.437], [7.769, 8.215, 13.504], [5.66, 3.372, 18.888], [6.377, 6.045, 19.636], [9.92, 0.723, 21.663], [8.172, 10.107, 21.376], [-0.161, 3.572, 18.946], [6.42, 9.785, 23.188], [8.171, 7.383, 21.184], [8.168, 2.133, 21.177], [1.107, 8.982, 19.324], [4.667, 10.192, 18.051], [2.944, 5.293, 15.147], [4.669, 8.637, 22.766], [1.517, 9.616, 17.476], [10.104, 0.541, 19.484], [1.169, 8.639, 22.769], [1.169, 4.86, 21.379], [6.465, 0.776, 19.579], [4.669, 10.108, 21.374], [8.169, 3.384, 22.763], [8.038, 5.451, 17.794], [8.17, 4.858, 21.377], [2.92, 5.475, 19.509], [8.218, 6.989, 18.983], [2.921, 2.092, 23.133], [2.924, 7.343, 23.141], [2.979, 8.955, 19.863], [6.42, 5.972, 21.668], [2.15, 3.595, 17.607], [8.157, 10.255, 18.812], [4.195, 1.9, 17.113], [4.667, 4.86, 21.378], [6.416, 7.344, 23.136], [6.419, 2.092, 23.131], [4.712, 4.929, 16.86], [0.532, 7.25, 14.321], [4.666, 7.384, 21.181], [2.857, 8.183, 15.748], [4.667, 2.133, 21.177], [9.916, 2.091, 23.136], [1.169, 10.108, 21.376], [2.919, 0.723, 21.662], [1.166, 7.386, 21.187], [8.148, 1.896, 17.589], [1.043, 5.247, 18.48], [8.171, 8.636, 22.767], [0.918, 7.942, 16.371], [2.918, 9.785, 23.189], [1.166, 2.136, 21.179], [4.668, 3.384, 22.763], [9.921, 9.783, 23.192], [9.917, 7.341, 23.145], [9.298, 0.687, 15.968], [9.919, 5.974, 21.671], [0.975, 2.014, 18.604], [1.168, 3.386, 22.765], [6.421, 0.721, 21.661], [2.918, 5.974, 21.67], [4.208, 6.692, 15.852], [9.892, 6.012, 19.616], [2.732, 1.197, 19.473], [9.464, 8.614, 18.708], [4.659, 1.582, 19.066], [4.784, 5.194, 18.823], [4.802, 8.588, 19.213], [6.419, 4.532, 23.191], [5.439, 3.032, 15.096], [4.587, 7.19, 17.839], [0.532, 5.808, 16.58], [6.877, 8.667, 19.175], [9.919, 4.532, 23.193], [3.652, 3.456, 15.934], [2.917, 4.532, 23.193], [6.285, 1.327, 16.381], [9.987, 0.591, 13.997], [2.082, 3.77, 10.914], [0.549, 9.466, 11.753], [5.171, 10.372, 15.241], [6.375, 10.085, 13.62], [10.057, 9.269, 15.678], [5.078, 8.965, 12.409], [3.274, 10.424, 16.285], [5.652, 7.01, 14.549], [6.939, 3.315, 13.603], [0.837, 5.156, 14.594], [2.767, 1.816, 14.778], [9.948, 8.866, 13.519], [1.328, 7.276, 18.311], [7.638, 1.334, 14.778], [7.809, 10.079, 16.89], [8.693, 10.359, 11.4], [0.396, 1.461, 16.83], [8.101, 3.62, 18.893]]}, "notes_on_the_results": {"known_limit": "Where our DFT code holds a lanthanide's 4f shell in the core, it uses pslibrary's PAW files with an added f projector. That projector was set by agreement with VASP, so a repeat in VASP isn't wholly independent. "}, "run_times": ["melt and quench of 2 cells with the learned potential PET-MAD, 64 runs (164 atoms): 3,390 to 8,119 s each on 4 vCPUs (AMD EPYC).", "r²SCAN relaxation in our DFT code, 128 runs (164 atoms): 139 to 1,400 s each on 16 vCPUs (AMD EPYC, Intel Xeon).", "HSE06 single point in our DFT code, 4 runs (164 atoms): 642 to 1,086 s each on 16 vCPUs (AMD EPYC, Intel Xeon)."]}